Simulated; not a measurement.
{"formula": "MgCdTeSe", "space_group": "R3m", "property": "point defect", "of": {"defect": "F on Te's site"}, "method": {"name": "HSE06 supercell at one k-point, with the atoms held where r²SCAN+rVV10 left them after a search in PBEsol, and corrected for its size", "program": "VASP 6.6.1, with our DFT code for the band gap and the permittivities, and pydefect 0.10.1 for the correction"}, "notes": ["Charges from +1 to −3 were calculated, in a supercell of 48 atoms whose images lie 11.7 Å apart. There, at one mean-value k-point, away from Γ, VASP relaxed 21 defect structures with PBEsol, and then, with r²SCAN+rVV10, the best at each charge that the defect held. A relaxation stops, often at its first step in the second functional, once it is predicted to gain under 4 meV more in the first or 8 meV in the second, and that gain is counted. One that runs out of steps may have up to 50 meV left. The size correction (after Kumagai and Oba) uses a static permittivity of 8.5.", "Only the nearest neighbours are listed, so longer bonds may be left out.", "The remaining notes are on the crystal's structure and ground state.", "The gap in r²SCAN+rVV10 is typically 20 to 30% too narrow, by our tests.", "With spin–orbit coupling a gap in r²SCAN+rVV10 is usually too narrow, so it needn't be nearer the real one than the gap without."], "values": {"host_band_gap_eV": 1.83, "stable_charges": [1, -1], "transition_levels": [{"charges": "+1/-1", "above_valence_band_eV": 1.04, "below_conduction_band_eV": 0.79}]}, "structure": {"cell": {"a": 4.409, "c": 21.656}, "sites": [["Mg", "3a", 0, 0, 0], ["Cd", "3a", 0, 0, 0.4864], ["Te", "3a", 0, 0, 0.8709], ["Se", "3a", 0, 0, 0.364]], "relaxed_in": "r²SCAN+rVV10", "starting_structure": "a calculated one from the Alexandria database"}, "ground_state": {"method": "r²SCAN+rVV10", "program": "our DFT code", "energy_above_hull_meV_per_atom": 72, "magnetic_order": "none"}, "notes_on_the_results": {"notes": ["VASP then ran HSE06 on three of the defect's structures and on the perfect cell, with the atoms held. Those are the states that were stable in r²SCAN or might become so, and the hybrid hasn't tested any other charge. The valence-band top is the perfect cell's highest level, moved by r²SCAN's step from its k-point to the true top, and the gap of 1.8 eV is HSE06's by our DFT code. These values leave out spin–orbit coupling, which narrows the ground state's gap by 0.26 eV.", "As the Fermi level rises through the gap, the defect's charge goes from +1 to −1. (+1/−1) lies 1.04 eV above the valence-band top and 0.79 eV below the conduction-band bottom. It takes more than one electron at once (negative U), and there the charge 0 lies 0.32 eV higher.", "Counting from the valence-band top, the study from r²SCAN+rVV10's energies, in the same gap, has (+1/−1) at 0.83 eV.", "At a charge of +1, it has 1 Mg at 1.90 Å and 2 Cd at 2.62 to 2.85 Å, where Te had 3 Cd at 2.78 Å and 1 Mg at 2.80 Å (of which 1 Cd is now 3.66 Å away), and lies 0.6 Å off the site. At a charge of −1, it has 1 Mg at 1.83 Å and 2 Cd at 2.55 to 2.70 Å, where Te had 3 Cd at 2.78 Å and 1 Mg at 2.80 Å (of which 1 Cd is now 3.10 Å away), and lies 1.1 Å off the site, and 3 Cd atoms have moved 0.8 to 0.9 Å towards the defect's site."], "on_the_method": {"known_error": "Twenty donors' levels were 0.13 eV from measured ones on average, but the eight deeper than 0.1 eV were 0.3 off and the worst 1.2."}}, "run_times": {"this_property": ["Our DFT code, r²SCAN single point, 2 runs (4 atoms): 7 s (108 k-points) and 10 s (338 k-points) on 4 vCPUs (AMD EPYC).", "Our DFT code, r²SCAN single point with band energies, 2 runs (4 atoms, 108 k-points): 6 s (bands at 3 k-points) and 11 s (bands at 68 k-points) on 4 vCPUs (AMD EPYC).", "Our DFT code, HSE06 single point (4 atoms, 108 k-points): 18 s on 16 vCPUs (AMD EPYC).", "Our DFT code, r²SCAN single point with band energies (4 atoms, 196 k-points, bands at 4 k-points): 11 s on 4 vCPUs (Intel Xeon Platinum 8124M).", "Our DFT code, r²SCAN DFPT Γ-point phonons, permittivity and Born charges with their ground state (4 atoms, 108 k-points, 256-point k-mesh for the density and further k-points of its own for the field's response): 78 s on 4 vCPUs (Intel Xeon 6975P-C).", "pydefect, finite-size charge corrections, 26 runs: 2 to 3 s each on 4 vCPUs, summing to 57 s.", "Its runs, timed or not, include those on the perfect crystal, and the semilocal search for the defect's structures."]}}